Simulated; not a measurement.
{"series": "Ions by the loss of Me from MMe2(OiPr), in the gas", "what_changes": "the central atom, M", "about": "These values are gathered from the members' own records, and the series may have further members that aren't given here. A pair of members is compared in the methods that have both. The methods disagree on it if two put it in opposite orders, each by more than any stated margin, and it's otherwise too close to tell if one is within that margin. Signs are counted likewise. A percentage is null where the mean size is within the margin. Agreement between methods doesn't show that they're right.", "quantities": [{"quantity": "the threshold at 0 K of dissociative attachment, with the electron on what is lost, in eV", "methods_and_checks": ["A threshold is the least energy that an electron has to bring for the parts at rest, with no barrier or resonance calculated, and a negative one means that the step gives out energy. Single points in PySCF, in a triple-zeta basis with diffuse functions (quadruple zeta for CCSD(T)), on ωB97X-D3(BJ) structures, with a shared spin–orbit shift and, unless the value is vertical, zero-point energy. A member may never have been made. Each ion has the lowest form that any start reached. Other isomers weren't searched for, and may lie lower. Thresholds of attachment aren't checked against measurements."], "members": [{"member": "e⁻ + BMe2(OiPr) → BMe(OiPr) + CH3⁻", "ωB97M-V": 4.37, "PBE0-D3(BJ)": 4.29, "r²SCAN-D4": 4.13, "B2GP-PLYP-D3(BJ)": 4.3, "CCSD(T)": 4.28}, {"member": "e⁻ + AlMe2(OiPr) → AlMe(OiPr) + CH3⁻", "ωB97M-V": 3.58, "PBE0-D3(BJ)": 3.45, "r²SCAN-D4": 3.37, "B2GP-PLYP-D3(BJ)": 3.5, "CCSD(T)": 3.49}, {"member": "e⁻ + GaMe2(OiPr) → GaMe(OiPr) + CH3⁻", "ωB97M-V": 3.16, "PBE0-D3(BJ)": 3.16, "r²SCAN-D4": 3.05, "B2GP-PLYP-D3(BJ)": 3.19, "CCSD(T)": 3.2}, {"member": "e⁻ + InMe2(OiPr) → InMe(OiPr) + CH3⁻", "ωB97M-V": 2.62, "PBE0-D3(BJ)": 2.59, "r²SCAN-D4": 2.45, "B2GP-PLYP-D3(BJ)": 2.6, "CCSD(T)": 2.61}, {"member": "e⁻ + SiMe2(OiPr) → SiMe(OiPr) + CH3⁻", "ωB97M-V": 2.02, "PBE0-D3(BJ)": 2.39, "r²SCAN-D4": 2.41, "B2GP-PLYP-D3(BJ)": 2.22, "CCSD(T)": 2.09}, {"member": "e⁻ + PMe2(OiPr) → PMe(OiPr) + CH3⁻", "ωB97M-V": 3.0, "PBE0-D3(BJ)": 2.99, "r²SCAN-D4": 2.86, "B2GP-PLYP-D3(BJ)": 2.96, "CCSD(T)": 2.96}, {"member": "e⁻ + AsMe2(OiPr) → AsMe(OiPr) + CH3⁻", "ωB97M-V": 2.63, "PBE0-D3(BJ)": 2.69, "r²SCAN-D4": 2.57, "B2GP-PLYP-D3(BJ)": 2.65, "CCSD(T)": 2.64}, {"member": "e⁻ + SbMe2(OiPr) → SbMe(OiPr) + CH3⁻", "ωB97M-V": 2.46, "PBE0-D3(BJ)": 2.53, "r²SCAN-D4": 2.41, "B2GP-PLYP-D3(BJ)": 2.49, "CCSD(T)": 2.45}], "agreement": {"margin": 0.05, "all methods": {"on_each_member's_sign": {"agree": 8, "disagree": 0}, "on_each_pair's_order": {"agree": 24, "disagree": 0, "too_close_to_tell": 4}}, "PBE0-D3(BJ) against ωB97M-V": {"on_each_member's_sign": {"agree": 8, "disagree": 0}, "on_each_pair's_order": {"agree": 27, "disagree": 0, "too_close_to_tell": 1}, "mean_difference": 0.0312, "mean_absolute_difference_as_percent_of_the_mean_size": 3.1, "mean_absolute_difference_in_changes_between_members_as_percent_of_their_mean_size": 18.8}, "r²SCAN-D4 against ωB97M-V": {"on_each_member's_sign": {"agree": 8, "disagree": 0}, "on_each_pair's_order": {"agree": 24, "disagree": 0, "too_close_to_tell": 4}, "mean_difference": -0.0738, "mean_absolute_difference_as_percent_of_the_mean_size": 5.7, "mean_absolute_difference_in_changes_between_members_as_percent_of_their_mean_size": 23.2}, "B2GP-PLYP-D3(BJ) against ωB97M-V": {"on_each_member's_sign": {"agree": 8, "disagree": 0}, "on_each_pair's_order": {"agree": 27, "disagree": 0, "too_close_to_tell": 1}, "mean_difference": 0.00875, "mean_absolute_difference_as_percent_of_the_mean_size": 2.1, "mean_absolute_difference_in_changes_between_members_as_percent_of_their_mean_size": 11.3}, "CCSD(T) against ωB97M-V": {"on_each_member's_sign": {"agree": 8, "disagree": 0}, "on_each_pair's_order": {"agree": 27, "disagree": 0, "too_close_to_tell": 1}, "mean_difference": -0.015, "mean_absolute_difference_as_percent_of_the_mean_size": 1.5, "mean_absolute_difference_in_changes_between_members_as_percent_of_their_mean_size": 8.0}}}, {"quantity": "the threshold at 0 K of dissociative ionisation, in eV", "methods_and_checks": ["A threshold is the least energy that an electron has to bring for the parts at rest, with no barrier or resonance calculated, and a negative one means that the step gives out energy. Single points in PySCF, in a triple-zeta basis with diffuse functions (quadruple zeta for CCSD(T)), on ωB97X-D3(BJ) structures, with a shared spin–orbit shift and, unless the value is vertical, zero-point energy. A member may never have been made. Each ion has the lowest form that any start reached. Other isomers weren't searched for, and may lie lower. The check that follows covers only the members that are marked as within it. On 16 measured thresholds of dissociative ionisation (of halomethanes, three hydrides and three carbonyls), ωB97M-V is off by a mean of 0.25 eV (2.1%), which passes the limit of 3% that was set beforehand, as do its trends."], "members": [{"member": "e⁻ + BMe2(OiPr) → BMe(OiPr)⁺ + CH3 + 2 e⁻", "ωB97M-V": 9.72, "PBE0-D3(BJ)": 9.73, "r²SCAN-D4": 9.57, "B2GP-PLYP-D3(BJ)": 9.62, "CCSD(T)": 9.8}, {"member": "e⁻ + AlMe2(OiPr) → AlMe(OiPr)⁺ + CH3 + 2 e⁻", "ωB97M-V": 9.77, "PBE0-D3(BJ)": 9.72, "r²SCAN-D4": 9.64, "B2GP-PLYP-D3(BJ)": 9.65, "CCSD(T)": 9.8}, {"member": "e⁻ + GaMe2(OiPr) → GaMe(OiPr)⁺ + CH3 + 2 e⁻", "ωB97M-V": 9.53, "PBE0-D3(BJ)": 9.42, "r²SCAN-D4": 9.33, "B2GP-PLYP-D3(BJ)": 9.43, "CCSD(T)": 9.6}, {"member": "e⁻ + InMe2(OiPr) → InMe(OiPr)⁺ + CH3 + 2 e⁻", "ωB97M-V": 9.02, "PBE0-D3(BJ)": 8.86, "r²SCAN-D4": 8.74, "B2GP-PLYP-D3(BJ)": 8.87, "CCSD(T)": 9.03}, {"member": "e⁻ + SiMe2(OiPr) → SiMe(OiPr)⁺ + CH3 + 2 e⁻", "ωB97M-V": 9.82, "PBE0-D3(BJ)": 9.88, "r²SCAN-D4": 9.73, "B2GP-PLYP-D3(BJ)": 9.79, "CCSD(T)": 9.96}, {"member": "e⁻ + PMe2(OiPr) → PMe(OiPr)⁺ + CH3 + 2 e⁻", "ωB97M-V": 9.85, "PBE0-D3(BJ)": 9.91, "r²SCAN-D4": 9.72, "B2GP-PLYP-D3(BJ)": 9.79, "CCSD(T)": 9.92}, {"member": "e⁻ + AsMe2(OiPr) → AsMe(OiPr)⁺ + CH3 + 2 e⁻", "ωB97M-V": 9.78, "PBE0-D3(BJ)": 9.77, "r²SCAN-D4": 9.6, "B2GP-PLYP-D3(BJ)": 9.69, "CCSD(T)": 9.82}, {"member": "e⁻ + SbMe2(OiPr) → SbMe(OiPr)⁺ + CH3 + 2 e⁻", "ωB97M-V": 9.55, "PBE0-D3(BJ)": 9.48, "r²SCAN-D4": 9.32, "B2GP-PLYP-D3(BJ)": 9.41, "CCSD(T)": 9.52}], "agreement": {"margin": 0.05, "all methods": {"on_each_member's_sign": {"agree": 8, "disagree": 0}, "on_each_pair's_order": {"agree": 21, "disagree": 1, "too_close_to_tell": 6}}, "PBE0-D3(BJ) against ωB97M-V": {"on_each_member's_sign": {"agree": 8, "disagree": 0}, "on_each_pair's_order": {"agree": 21, "disagree": 0, "too_close_to_tell": 7}, "mean_difference": -0.0337, "mean_absolute_difference_as_percent_of_the_mean_size": 0.7, "mean_absolute_difference_in_changes_between_members_as_percent_of_their_mean_size": 33.4}, "r²SCAN-D4 against ωB97M-V": {"on_each_member's_sign": {"agree": 8, "disagree": 0}, "on_each_pair's_order": {"agree": 21, "disagree": 0, "too_close_to_tell": 7}, "mean_difference": -0.174, "mean_absolute_difference_as_percent_of_the_mean_size": 1.8, "mean_absolute_difference_in_changes_between_members_as_percent_of_their_mean_size": 25.9}, "B2GP-PLYP-D3(BJ) against ωB97M-V": {"on_each_member's_sign": {"agree": 8, "disagree": 0}, "on_each_pair's_order": {"agree": 22, "disagree": 0, "too_close_to_tell": 6}, "mean_difference": -0.0988, "mean_absolute_difference_as_percent_of_the_mean_size": 1.0, "mean_absolute_difference_in_changes_between_members_as_percent_of_their_mean_size": 16.6}, "CCSD(T) against ωB97M-V": {"on_each_member's_sign": {"agree": 8, "disagree": 0}, "on_each_pair's_order": {"agree": 21, "disagree": 0, "too_close_to_tell": 7}, "mean_difference": 0.0513, "mean_absolute_difference_as_percent_of_the_mean_size": 0.6, "mean_absolute_difference_in_changes_between_members_as_percent_of_their_mean_size": 21.1}}}, {"quantity": "the threshold at 0 K of dissociative attachment, with the electron on what remains, in eV", "methods_and_checks": ["A threshold is the least energy that an electron has to bring for the parts at rest, with no barrier or resonance calculated, and a negative one means that the step gives out energy. Single points in PySCF, in a triple-zeta basis with diffuse functions (quadruple zeta for CCSD(T)), on ωB97X-D3(BJ) structures, with a shared spin–orbit shift and, unless the value is vertical, zero-point energy. A member may never have been made. Each ion has the lowest form that any start reached. Other isomers weren't searched for, and may lie lower. Thresholds of attachment aren't checked against measurements."], "members": [{"member": "e⁻ + BMe2(OiPr) → BMe(OiPr)⁻ + CH3", "ωB97M-V": 4.22, "PBE0-D3(BJ)": 4.21, "r²SCAN-D4": 4.02, "B2GP-PLYP-D3(BJ)": 4.19, "CCSD(T)": 4.09}, {"member": "e⁻ + AlMe2(OiPr) → AlMe(OiPr)⁻ + CH3", "ωB97M-V": 2.44, "PBE0-D3(BJ)": 2.34, "r²SCAN-D4": 2.26, "B2GP-PLYP-D3(BJ)": 2.41, "CCSD(T)": 2.32}, {"member": "e⁻ + GaMe2(OiPr) → GaMe(OiPr)⁻ + CH3", "ωB97M-V": 1.68, "PBE0-D3(BJ)": 1.67, "r²SCAN-D4": 1.52, "B2GP-PLYP-D3(BJ)": 1.69, "CCSD(T)": 1.68}, {"member": "e⁻ + InMe2(OiPr) → InMe(OiPr)⁻ + CH3", "ωB97M-V": 0.89, "PBE0-D3(BJ)": 0.85, "r²SCAN-D4": 0.66, "B2GP-PLYP-D3(BJ)": 0.8, "CCSD(T)": 0.81}, {"member": "e⁻ + SiMe2(OiPr) → SiMe(OiPr)⁻ + CH3", "ωB97M-V": 2.07, "PBE0-D3(BJ)": 2.1, "r²SCAN-D4": 1.98, "B2GP-PLYP-D3(BJ)": 2.11, "CCSD(T)": 2.04}, {"member": "e⁻ + PMe2(OiPr) → PMe(OiPr)⁻ + CH3", "ωB97M-V": 2.54, "PBE0-D3(BJ)": 2.53, "r²SCAN-D4": 2.36, "B2GP-PLYP-D3(BJ)": 2.51, "CCSD(T)": 2.47}, {"member": "e⁻ + AsMe2(OiPr) → AsMe(OiPr)⁻ + CH3", "ωB97M-V": 1.92, "PBE0-D3(BJ)": 1.94, "r²SCAN-D4": 1.78, "B2GP-PLYP-D3(BJ)": 1.91, "CCSD(T)": 1.88}, {"member": "e⁻ + SbMe2(OiPr) → SbMe(OiPr)⁻ + CH3", "ωB97M-V": 1.49, "PBE0-D3(BJ)": 1.5, "r²SCAN-D4": 1.37, "B2GP-PLYP-D3(BJ)": 1.48, "CCSD(T)": 1.44}], "agreement": {"margin": 0.05, "all methods": {"on_each_member's_sign": {"agree": 8, "disagree": 0}, "on_each_pair's_order": {"agree": 28, "disagree": 0}}, "PBE0-D3(BJ) against ωB97M-V": {"on_each_member's_sign": {"agree": 8, "disagree": 0}, "on_each_pair's_order": {"agree": 28, "disagree": 0}, "mean_difference": -0.0137, "mean_absolute_difference_as_percent_of_the_mean_size": 1.3, "mean_absolute_difference_in_changes_between_members_as_percent_of_their_mean_size": 4.1}, "r²SCAN-D4 against ωB97M-V": {"on_each_member's_sign": {"agree": 8, "disagree": 0}, "on_each_pair's_order": {"agree": 28, "disagree": 0}, "mean_difference": -0.163, "mean_absolute_difference_as_percent_of_the_mean_size": 7.5, "mean_absolute_difference_in_changes_between_members_as_percent_of_their_mean_size": 4.9}, "B2GP-PLYP-D3(BJ) against ωB97M-V": {"on_each_member's_sign": {"agree": 8, "disagree": 0}, "on_each_pair's_order": {"agree": 28, "disagree": 0}, "mean_difference": -0.0187, "mean_absolute_difference_as_percent_of_the_mean_size": 1.4, "mean_absolute_difference_in_changes_between_members_as_percent_of_their_mean_size": 3.8}, "CCSD(T) against ωB97M-V": {"on_each_member's_sign": {"agree": 8, "disagree": 0}, "on_each_pair's_order": {"agree": 28, "disagree": 0}, "mean_difference": -0.065, "mean_absolute_difference_as_percent_of_the_mean_size": 3.0, "mean_absolute_difference_in_changes_between_members_as_percent_of_their_mean_size": 4.8}}}]}